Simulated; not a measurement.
{"formula": "Sr3ScP3", "space_group": "P2_1/c", "property": "point defect", "of": {"defect": "P vacancy", "site": ["P", "4e", 0.3805, 0.0766, 0.6636]}, "method": {"name": "r²SCAN+rVV10 supercell at one k-point, searched from several starting structures in PBEsol, corrected for its size, and set against HSE06's band edges", "program": "VASP 6.6.1, with our DFT code for the band edges and the permittivity, and pydefect 0.10.1 for the correction", "known_error": "Seven anion vacancies' levels were 0.6 eV from measured ones on average; formation energies were 0.5 eV off for Schottky and Frenkel pairs, nearly all in halides, and a like calculation of neutral oxygen vacancies was 0.8 eV off."}, "notes": ["Charges from +3 to −1 were calculated, in a supercell of 56 atoms whose images lie 11.6 Å apart. There, at one mean-value k-point, away from Γ, VASP relaxed 14 defect structures with PBEsol, and then, with r²SCAN+rVV10, the best at each charge that the defect held. A relaxation stops, often at its first step in the second functional, once it is predicted to gain under 4 meV more in the first or 8 meV in the second, and that gain is counted. One that runs out of steps may have up to 50 meV left. The size correction (after Kumagai and Oba) uses a static permittivity of 13.9 to 14.9 by axis. Of three sites it is on the one that is lowest at a charge of +3, by 0.44 and 0.54 eV in PBEsol. Its other charges were started only there, and on another site its levels may differ.", "The remaining notes are on the crystal's structure and ground state.", "The gap in r²SCAN+rVV10 is typically 20 to 30% too narrow, by our tests."], "caution": "Some of these results are doubtful; see the notes after them.", "structure": {"cell": {"a": 8.717, "b": 7.664, "c": 12.157, "beta": 96.72}, "sites": [["Sr", "4e", 0.0901, 0.1666, 0.1269], ["Sr", "4e", 0.3125, 0.7356, 0.79], ["Sr", "4e", 0.4008, 0.2336, 0.9201], ["Sc", "4e", 0.1716, 0.5882, 0.0486], ["P", "4e", 0.0842, 0.0584, 0.3644], ["P", "4e", 0.2584, 0.6068, 0.5131], ["P", "4e", 0.3805, 0.0766, 0.6636]], "relaxed_in": "r²SCAN+rVV10", "starting_structure": "a calculated one from the Alexandria database"}, "values": {"host_band_gap_eV": 2.35, "stable_charges": [3, 2, 1, 0], "transition_levels": [{"charges": "+3/+2", "above_valence_band_eV": 0.09, "below_conduction_band_eV": 2.25}, {"charges": "+2/+1", "above_valence_band_eV": 1.12, "below_conduction_band_eV": 1.23}, {"charges": "+1/0", "above_valence_band_eV": 2.24, "below_conduction_band_eV": 0.11}], "formation_energy_with_fermi_level_at_valence_band_top_eV": {"+3": -1.65, "+2": -1.56, "+1": -0.44, "0": 1.8}, "formation_energy_with_fermi_level_in_mid_gap_eV": 0.73, "growth_for_these_energies": {"favours_the_defect": "most", "chemical_potentials_from_elements_at_0_K_eV": {"P": -2.57}, "in_equilibrium_with": ["the phases into which the crystal would decompose, in its place", "solid Sr₃P₂ from the Materials Project", "solid Sr₅P₃ (structure by analogy)"]}, "opposite_growth": {"chemical_potentials_from_elements_at_0_K_eV": {"P": -1.69}, "in_equilibrium_with": ["the phases into which the crystal would decompose, in its place", "solid Sr₃P₂ from the Materials Project", "solid Sr₅P₄ (structure by analogy)"], "adds_to_formation_energy_eV": 0.88}, "unpaired_electrons": {"+3": 0, "+2": 1, "+1": 0, "0": 1}, "capture_of_a_carrier": {"charge_before": 2, "captures": "electron", "zero_phonon_line_eV": 1.23, "relaxation_energy_eV": 0.3, "mean_phonon_energy_meV": 22, "huang_rhys_factor": 14.1, "classical_barrier_to_nonradiative_capture_eV": 0.71, "emission_peak_if_radiative_eV": 0.93, "emission_width_at_300_K_eV": 0.3}}, "ground_state": {"method": "r²SCAN+rVV10", "program": "our DFT code", "energy_above_hull_meV_per_atom": 33, "magnetic_order": "none"}, "notes_on_the_results": {"notes": ["Aligned by the mean electrostatic potential, HSE06's valence-band top lies 0.25 eV below r²SCAN+rVV10's, and its conduction-band bottom 0.22 eV above r²SCAN+rVV10's, whose gap is 1.89 eV with the supercell's settings. Unless it is said below, a deep level stays put while those edges move, so its depth changes by that edge's shift.", "At a charge of 0 the electron has a wide orbital made of the band's own states, so that electron's energy is counted from the conduction-band bottom, and moves with it from r²SCAN to HSE06.", "At a charge of +3, its nearest Sc (at first 2.50 Å away) moves by under 0.05 Å on average, and its nearest Sr (at first 2.93 Å away) moves about 0.4 Å outwards. At a charge of +2, with one unpaired electron and 54% of the atoms' spin on one Sc, its nearest Sc (at first 2.50 Å away) moves about 0.05 Å inwards, and its nearest Sr (at first 2.93 Å away) moves about 0.1 Å inwards. At a charge of +1, its nearest Sc (at first 2.50 Å away) moves about 0.1 Å inwards, and its nearest Sr (at first 2.93 Å away) moves about 0.35 Å inwards. At a charge of 0, with one unpaired electron and 54% of the atoms' spin on two Sc, its nearest Sc (at first 2.50 Å away) moves about 0.05 Å inwards, and its nearest Sr (at first 2.93 Å away) moves about 0.35 Å inwards.", "These energies put the crystal 13 meV per atom above its competing phases of other formulas, which is within the functional's error, so it is taken as level with them, which narrows the chemical potentials' range or fixes them.", "At a charge of +2 the defect can capture an electron from the conduction-band bottom, which frees 1.23 eV. The atoms then move, by 3.7 amu^½ Å in mass-weighted distance, and give 0.30 eV to phonons, so the emission peaks at 0.93 eV. Of that relaxation, 0.14 eV is the correction for the cell's size, mostly for the ions' polarisation beyond it. The motion and its forces are only those within the cell. By the forces that set off that motion, the phonons' mean energy is 22 meV, and so the Huang–Rhys factor is 14. That makes the band 0.19 eV wide at half its height in the cold, and 0.30 eV at 300 K. The two states' parabolas cross 0.71 eV up, which is the classical barrier to capture without light. Any error in HSE06's gap passes into these energies. Stiff modes rule the phonons' mean energy, so the Huang–Rhys factor is a lower bound. In our tests in GaN, this method's emission peaks were 0.15 to 0.9 eV too low.", "That near the valence-band top, and at so high a charge, (+3/+2) may not lie in the gap at all, given the error of the correction for the cell's size.", "With the Fermi level less than 0.78 eV above the valence-band top its energy is below zero, so it would form until it had pushed the Fermi level back.", "The level (+3/+2) lies inside r²SCAN's own valence band, and would leave the gap if it moved with that edge to HSE06's.", "The remaining notes are on the crystal's structure and ground state.", "The crystal lies 33 meV per atom above another structure of this formula, one built by analogy with a form of Sr₃InP₃, in space group Pnma."]}, "run_times": {"this_property": ["Our DFT code, r²SCAN single point (28 atoms, 18 k-points): 25 s on 4 vCPUs (Intel Xeon).", "Our DFT code, r²SCAN single point (28 atoms, 48 k-points): 15 s on 16 vCPUs (AMD EPYC).", "Our DFT code, r²SCAN single point with band energies, 4 runs (28 atoms): from 14 s (18 k-points, bands at 24 k-points) to 28 s (18 k-points, bands at 58 k-points) on 16 vCPUs, summing to 77 s.", "Our DFT code, HSE06 single point with band energies (28 atoms, 12 k-points, bands at 3 k-points): 4.4 min on 32 vCPUs (Intel Xeon).", "Our DFT code, r²SCAN DFPT Γ-point phonons, permittivity and Born charges with their ground state (28 atoms, 18 k-points, further k-points of its own for the field's response): 5.0 min on 16 vCPUs (Intel Xeon).", "pydefect, finite-size charge corrections, 17 runs: 2 s each on 4 vCPUs, summing to 34 s.", "Its runs, timed or not, include those on the perfect crystal, and any on an element, but not those behind its hull of competing phases."]}}